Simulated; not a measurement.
{"material": "amorphous Hf oxynitride with 43% N", "nominal_atomic_percent": {"Hf": 37.79, "N": 26.75, "O": 35.46}, "how_its_cells_were_made": "The learned potential PET-MAD-S 1.6 cooled 6 melts of about 100 atoms (starting temperature 4400 to 4500 K) at 96 to 99 K/ps, with its pressure corrected to DFT's, to 45% of their starting temperature, and then to 300 K in a few ps. VASP, in r²SCAN+rVV10 without spin, then relaxed each glass's atoms and volume at 0 K. Springs kept the hot anions from pairing. So fast a quench leaves more disorder than a real glass has, and the composition may really crystallise or unmix.", "cell": "Number 1 of 6. One cell's values scatter about the glass's.", "atoms_in_the_cell": {"Hf": 37, "N": 26, "O": 35}, "structure": {"method": "A learned potential's quench, last relaxed in r²SCAN+rVV10 by our DFT code.", "cubic_cell_side_angstrom": 10.844, "positions_angstrom": {"Hf": [[10.35, 0.06, 4.62], [5.99, 8.49, 5.12], [2.22, 9.16, 4.66], [5.65, 0.12, 10.02], [4.8, 9.6, 2.42], [10.63, 3.28, 3.91], [7.83, 0.13, 2.06], [7.21, 8.55, 8.05], [5.33, 6.11, 1.87], [2.43, 2.05, 9.82], [9.84, 8.24, 2.54], [2.49, 7.58, 1.44], [4.13, 10.6, 7.14], [7.16, 0.95, 7.48], [4.46, 1.71, 1.63], [8.12, 5.9, 3.56], [0.76, 10.45, 7.42], [3.0, 1.38, 4.44], [2.67, 9.75, 9.75], [8.44, 6.05, 9.47], [10.24, 5.36, 1.31], [4.8, 7.37, 9.91], [0.78, 4.58, 7.53], [0.53, 7.29, 9.29], [6.48, 5.73, 6.59], [8.79, 3.42, 6.56], [9.74, 7.5, 6.2], [7.96, 3.21, 1.35], [2.76, 4.0, 2.76], [3.01, 4.82, 10.56], [0.65, 0.04, 1.53], [9.55, 9.85, 9.81], [5.88, 3.78, 9.76], [4.24, 3.39, 7.13], [9.85, 2.26, 9.7], [6.3, 3.28, 4.29], [2.76, 6.84, 6.66]], "N": [[4.88, 7.97, 0.98], [9.65, 7.09, 4.26], [2.63, 7.09, 10.0], [0.63, 6.65, 7.4], [4.41, 2.78, 3.38], [10.36, 5.79, 10.1], [3.89, 3.42, 9.23], [5.44, 1.26, 8.31], [8.67, 6.77, 1.68], [2.7, 4.76, 6.98], [3.33, 5.74, 1.91], [1.53, 0.22, 5.43], [2.92, 3.05, 0.96], [5.01, 5.4, 10.7], [9.07, 8.05, 8.89], [5.96, 10.77, 1.2], [7.57, 7.64, 6.23], [3.39, 0.29, 2.75], [4.66, 9.38, 9.03], [10.27, 9.44, 6.14], [9.12, 4.19, 2.81], [0.67, 9.36, 9.26], [2.48, 0.52, 8.35], [7.65, 4.66, 5.23], [9.78, 9.88, 1.02], [6.49, 6.86, 8.78]], "O": [[10.39, 3.02, 7.93], [1.99, 7.2, 4.98], [7.35, 1.88, 2.9], [8.58, 5.27, 7.64], [7.6, 4.56, 10.61], [10.54, 4.3, 5.72], [8.48, 1.34, 0.43], [4.07, 1.6, 6.12], [8.92, 9.99, 3.5], [4.17, 9.73, 5.19], [2.51, 8.98, 7.05], [7.49, 10.36, 9.17], [3.27, 8.36, 3.09], [10.84, 1.37, 2.92], [7.1, 2.14, 5.88], [5.99, 2.41, 0.36], [1.4, 3.83, 9.47], [9.81, 3.48, 0.41], [8.07, 2.45, 8.49], [6.03, 4.18, 7.81], [5.09, 4.39, 5.54], [9.96, 0.47, 8.46], [0.65, 1.22, 10.67], [9.67, 1.89, 5.26], [6.28, 9.99, 6.69], [4.83, 7.12, 6.3], [6.53, 4.5, 2.51], [3.69, 0.6, 10.69], [0.69, 9.56, 3.26], [6.17, 6.94, 3.67], [0.56, 7.16, 1.64], [2.09, 9.55, 0.82], [0.82, 4.48, 2.5], [6.39, 9.7, 3.57], [1.82, 2.98, 4.32]]}}, "density": {"method": "The volume that VASP's r²SCAN+rVV10 gave after the learned potential's quench.", "known_error": "It was 4% from the measured density (root mean square) in 45 oxide glasses and dense films.", "g_per_cm3": 9.8}, "thermal_conductivity": {"method": "Calculated by the harmonic theory of Allen and Feldman, in r²SCAN+rVV10 without spin, by our plane-wave PAW DFT code. That relaxed the cell's atoms again at its volume, to 0.003 eV/Å, and found its force constants by perturbation theory, at 500 eV and Γ. They were interpolated to 4×4×4 wavevectors, with the long-ranged forces of the Born charges. A mode's diffusivity sums its couplings to the others by the heat flux, and we gave that sum's delta function a Gaussian's standard deviation of 1.1 meV, which is four spacings of the lower half of the modes. The modes have Bose–Einstein statistics, and the structure is frozen at every temperature. Anharmonicity, the long free paths of sound waves, any electrons' heat and a film's interfaces are left out.", "known_error": "It usually reads low, and it failed its check on films. For about 55 bulk oxide glasses at room temperature, it gave a median 0.8 of the measured value, and 0.65 to 1.1 for eight in ten. About a quarter of those were measured as diffusivities, which we multiplied by our own heat capacities. For 19 oxide and nitride films the median was 0.8 too, but that range was 0.5 to 1.6, and it predicted the changes between one laboratory's films no better than assuming none. In–Zn and In–Ga–Zn oxides read 0.45 to 0.75, and no oxide of Hf or Zr could be checked. Other temperatures are nearly unchecked, and the cold values can be much lower still, as Si₃N₄'s was at 100 K.", "at_300_k_w_per_m_k": 0.791, "along_x_y_and_z_at_300_k_w_per_m_k": [0.752, 0.819, 0.803], "by_temperature_w_per_m_k": {"100 K": 0.41, "150 K": 0.547, "200 K": 0.653, "250 K": 0.733, "300 K": 0.791, "400 K": 0.865, "500 K": 0.906, "600 K": 0.931}}, "dielectric_response": {"method": "Perturbation theory in r²SCAN+rVV10 by our DFT code, on a shifted 2×2×2 mesh, with the ions' part from the harmonic modes at Γ. One soft mode can dominate that part in a cell.", "known_error": "These weren't themselves checked against measurements. In 356 oxide cells both constants were a median 2% above those of a method in VASP, whose static constant erred by about 25% against measured oxides. That one was 1.6 to 1.8 times too high for five of nine films with much La or Zr, and only 0.4 to 0.6 of the four highest measured constants, those of Nb₂O₅, SrTa₂O₆, LaLuO₃ and a bismuth borate.", "electronic_dielectric_constant": 5.71, "static_dielectric_constant": 24.1, "mean_born_charges_e": {"Hf": 4.88, "N": -3.3, "O": -2.71}}, "run_times": ["r²SCAN+rVV10 relaxation, perturbation theory with a field and Allen–Feldman sums in our DFT code (98 atoms): 980 s on 16 vCPUs (AMD EPYC)."]}